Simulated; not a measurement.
{"formula": "SrO3", "space_group": "Aea2", "property": "dielectric response", "method": {"name": "r²SCAN perturbation theory, at 0 K", "program": "dft", "known_error": "In our tests against measurements, in r²SCAN, electronic permittivities of main-group and closed-shell compounds were typically 4% too high (65 crystals), and static ones under 20 were 4% off (85, mostly measured at room temperature)."}, "notes": ["The indices and the reflectance, at normal incidence, hold well below the gap and above the vibrations, and the polarisability is by Clausius and Mossotti's relation. A single permittivity is a mean over directions, and the single index and the reflectance follow from the mean electronic permittivity. The principal indices are listed lowest first, and the birefringence is their spread.", "Tensors have x along a and y in the plane of a and b, and a Born tensor is that of the atom at its site's listed position, with a row for each direction of the field. An element's sites are numbered in the structure's order.", "The listed frequencies are harmonic, at Γ and transverse, with each degenerate set given once. Stability away from Γ wasn't calculated.", "The static permittivity is for a cell that keeps its shape, so it leaves out any part from a piezoelectric strain.", "The remaining notes are on the crystal's structure and ground state.", "The gap in r²SCAN is typically 20 to 30% too narrow, by our tests."], "values": {"static_permittivity": 8.94, "electronic_permittivity": 2.86, "ionic_permittivity": 6.08, "refractive_index": 1.69, "principal_refractive_indices": [1.654, 1.686, 1.73], "birefringence": 0.075, "reflectance_below_the_gap": 0.066, "electronic_polarisability_Å3_per_formula_unit": 5.2, "static_permittivity_tensor": [[13.3, 0, 0], [0, 7.37, 0], [0, 0, 6.17]], "electronic_permittivity_tensor": [[2.84, 0, 0], [0, 2.99, 0], [0, 0, 2.74]], "born_charges_e": [{"site": "Sr", "mean": 2.43, "tensor": [[2.47, 0.22, 0], [-0.13, 2.44, 0], [0, 0, 2.39]]}, {"site": "O1", "mean": -0.1, "tensor": [[-0.09, 0.51, 0], [0.47, 0.31, 0], [0, 0, -0.52]]}, {"site": "O2", "mean": -1.17, "tensor": [[-1.19, -0.09, -0.07], [-0.03, -1.37, -0.14], [0.19, 0.21, -0.93]]}], "infrared_active_frequencies_cm-1": [63, 126, 128, 150, 161, 163, 208, 265, 274, 300, 315, 323, 554, 740, 743, 917], "permittivity_that_each_adds": [2.34, 0.62, 0.36, 0.12, 0.38, 0.2, 1.1, 0.08, 0.04, 0.01, 0.39, 0.35, 0.03, 0.06, 0.02, 0.0], "other_optical_frequencies_cm-1": [111, 218, 327, 544, 910], "highest_polar_longitudinal_frequency_cm-1": 917}, "structure": {"cell": {"a": 5.862, "b": 6.533, "c": 5.952}, "sites": [["Sr", "4a", 0, 0, 0], ["O", "4a", 0, 0, 0.4729], ["O", "8b", 0.1199, 0.1432, 0.6168]], "relaxed_in": "r²SCAN", "starting_structure": "a calculated one, made by putting other elements into a structure from the Materials Project or the Crystallography Open Database and relaxing it with the learned potential PET-OMat"}, "ground_state": {"method": "r²SCAN", "program": "dft", "energy_above_hull_meV_per_atom": 71, "magnetic_order": "none"}, "notes_on_the_results": {"notes": ["Of the 6.08 that the ions add to the mean permittivity, 2.34 comes from the vibration at 63 cm⁻¹ (kinetic energy 52% O and 48% Sr), 1.10 from that at 208 cm⁻¹ (66% O and 34% Sr) and 0.62 from that at 126 cm⁻¹ (81% O and 19% Sr). The polar vibrations' mean frequency, weighted by what each adds and taken over inverse squares, is 93 cm⁻¹.", "The lowest optical vibration's kinetic energy is 52% O and 48% Sr, and the highest one's 100% O."]}, "run_times": {"this_property": ["r²SCAN DFPT Γ-point phonons, permittivity and Born charges with their ground state (8 atoms, 128 k-points, further k-points of its own for the field's response): 54 s on 4 vCPUs (Intel Xeon 6975P-C)."]}}